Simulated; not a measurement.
{"formula": "Mg30NiCrO32", "space_group": "P4/mmm", "property": "Bader charges", "method": {"name": "r²SCAN+U (U = 2.4 eV on Ni and 1 eV on Cr), with Bader's analysis of the density", "program": "our DFT code", "known_error": "In our tests on over 100 crystals, our DFT code's and VASP's mean charges of an element differed by 0.01 e in the median, and by about 0.3 e at most, in perchlorates, where our DFT code's match a calculation with all the electrons."}, "notes": ["Sites are numbered by element in the order of the structure's list, and are given only where an element's atoms differ by 0.05 e or more.", "A Bader charge is not an oxidation state: in a salt it's usually smaller, and in an alloy it also counts how the atoms share the space.", "Our own script averages the atoms' charges, and gives any maximum of the density on a bond between two like atoms of a non-metal or metalloid to those atoms.", "The remaining notes are on the crystal's structure and ground state.", "In our tests on oxides, the gap in r²SCAN with a U missed measured ones by 0.5 eV on average, and was about as often too wide as too narrow.", "r²SCAN+U can choose the wrong magnetic order, or give one to a crystal that really has none."], "caution": "The crystal's structure or ground state is in some doubt; see the notes after the results.", "values": {"mean_charges_e": {"Mg": 1.74, "Ni": 1.25, "Cr": 1.42, "O": -1.72}, "charges_of_unlike_sites_e": {"O1": -1.67, "O2": -1.71, "O3": -1.74, "O4": -1.74, "O5": -1.66, "O6": -1.74, "O7": -1.68, "O8": -1.74}, "mean_basin_volumes_Å3": {"Mg": 4.5, "Ni": 8.8, "Cr": 9.2, "O": 13.9}}, "structure": {"cell": {"a": 8.396, "c": 8.473}, "sites": [["Mg", "1a", 0, 0, 0], ["Mg", "1c", 0.5, 0.5, 0], ["Mg", "2e", 0, 0.5, 0.5], ["Mg", "2f", 0, 0.5, 0], ["Mg", "4j", 0.2498, 0.2498, 0], ["Mg", "4k", 0.249, 0.249, 0.5], ["Mg", "8s", 0.2497, 0, 0.2504], ["Mg", "8t", 0.2507, 0.5, 0.248], ["Ni", "1b", 0, 0, 0.5], ["Cr", "1d", 0.5, 0.5, 0.5], ["O", "2g", 0, 0, 0.2493], ["O", "2h", 0.5, 0.5, 0.2346], ["O", "4i", 0, 0.5, 0.2511], ["O", "4l", 0.2494, 0, 0], ["O", "4m", 0.2513, 0, 0.5], ["O", "4n", 0.2471, 0.5, 0], ["O", "4o", 0.2498, 0.5, 0.5], ["O", "8r", 0.2499, 0.2499, 0.2507]], "relaxed_in": "r²SCAN+U (U = 2.4 eV on Ni and 1 eV on Cr)", "starting_structure": "a calculated one from the Materials Project"}, "ground_state": {"method": "r²SCAN+U", "program": "our DFT code", "energy_above_hull_meV_per_atom": 31, "magnetic_order": "ferromagnetic", "kind_of_order_is_decided_in_this_method": false}, "notes_on_the_results": {"notes": ["The remaining notes are on the crystal's structure and ground state.", "The lowest calculated mixture of competing phases rests on the fitted energy of Ni, with which that metal's compounds are usually off by 0.1 eV for each of its atoms, and seldom by over 0.3. Alloys and other metal-rich compounds of Ni are left out in r²SCAN+U, and one of them might lower the mixture.", "The magnetic order is undecided, since the lowest states are too close to rank with confidence."]}, "run_times": {"this_property": ["Our DFT code, r²SCAN+U single point with Bader charges (64 atoms, 128 k-points, spin-polarised): 89 s on 16 vCPUs (AMD EPYC)."]}}